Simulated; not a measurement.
{"series": "Knocking atoms off Si(100)-(2×1), with one OH and one H on each dimer, and every OH on the same side of the row, along the normal", "what_changes": "the kicked atoms", "about": "These values are gathered from the members' own records, and the series may have further members that aren't given here. A pair of members is compared in the methods that have both. The methods disagree on it if two put it in opposite orders, each by more than any stated margin, and it's otherwise too close to tell if one is within that margin. Signs are counted likewise. A percentage is null where the mean size is within the margin. Agreement between methods doesn't show that they're right.", "quantities": [{"quantity": "the least kick that takes it off, in eV", "methods_and_checks": ["Molecular dynamics in r²SCAN in VASP, on few k-points, with each threshold found to within 3%. Where surfaces are compared, each has one site, chosen for its few bonds to the host, and beside a foreign atom if any is. It needn't be the easiest site. A group's atoms all get the same velocity, and the threshold for a recoil of just one of them could be quite different. A sample was searched again in other functionals. Three thresholds in r²SCAN were checked against electron-beam damage. A threshold's largest part is the energy to free an atom, which was checked by 24 elements' cohesive energies, without zero-point or spin–orbit terms. In r²SCAN those are a mean of 0.36 eV (6%) off, and the differences between elements 0.51 eV (25%), of which 94% have the right sign. The three thresholds meet the marks that were set beforehand, but those differences miss theirs, of 20%, so a comparison between elemental solids is rough."], "members": [{"member": "H from atom 73, with 1 bond to O", "r²SCAN": 5.34}, {"member": "H from atom 77, with 1 bond to Si", "r²SCAN": 3.6}, {"member": "Si from atom 40, with 4 bonds to Si", "note": "It probably has to squeeze past another atom. After a weaker kick it comes back while moving fast sideways, and might then bounce off.", "r²SCAN": 13.5}, {"member": "Si(OH) from atom 48, with 3 bonds to Si", "note": "After a weaker kick it comes back while moving fast sideways, and might then bounce off.", "r²SCAN": 8.45}, {"member": "SiH from atom 50, with 3 bonds to Si", "note": "After a weaker kick it comes back while moving fast sideways, and might then bounce off. Its own record lists doubts.", "r²SCAN": 9.38}]}, {"quantity": "the frozen removal energy, in eV", "methods_and_checks": ["In VASP, on few k-points. The energy to take the kicked atoms far away with every atom frozen, theirs and the slab's, as single points on the r²SCAN structure. The slab and the free atoms are each neutral, and each the lowest that a few starting spins led to. The other methods start from r²SCAN's electronic states, and only rVV10 has long-range dispersion. Nothing relaxes, so it's more than a desorption energy. It can't be measured."], "members": [{"member": "H from atom 73, with 1 bond to O", "r²SCAN": 4.58, "r²SCAN+rVV10": 4.61, "PBEsol": 4.51, "RPBE": 4.21, "HSE06": 4.79}, {"member": "H from atom 77, with 1 bond to Si", "r²SCAN": 3.49, "r²SCAN+rVV10": 3.5, "PBEsol": 3.49, "RPBE": 3.33, "HSE06": 3.48}, {"member": "Si from atom 40, with 4 bonds to Si", "r²SCAN": 9.02, "r²SCAN+rVV10": 9.18, "PBEsol": 9.13, "RPBE": 8.24, "HSE06": 9.18}, {"member": "Si(OH) from atom 48, with 3 bonds to Si", "r²SCAN": 6.32, "r²SCAN+rVV10": 6.52, "PBEsol": 6.3, "RPBE": 5.57, "HSE06": 6.4}, {"member": "SiH from atom 50, with 3 bonds to Si", "note": "Its own record lists doubts.", "r²SCAN": 6.97, "r²SCAN+rVV10": 7.14, "PBEsol": 6.95, "RPBE": 6.24, "HSE06": 7.05}], "agreement": {"margin": 0.1, "all methods": {"on_each_member's_sign": {"agree": 5, "disagree": 0}, "on_each_pair's_order": {"agree": 10, "disagree": 0}}, "r²SCAN+rVV10 against r²SCAN": {"on_each_member's_sign": {"agree": 5, "disagree": 0}, "on_each_pair's_order": {"agree": 10, "disagree": 0}, "mean_difference": 0.114, "mean_absolute_difference_as_percent_of_the_mean_size": 1.9, "mean_absolute_difference_in_changes_between_members_as_percent_of_their_mean_size": 3.9}, "PBEsol against r²SCAN": {"on_each_member's_sign": {"agree": 5, "disagree": 0}, "on_each_pair's_order": {"agree": 10, "disagree": 0}, "mean_difference": 0.0, "mean_absolute_difference_as_percent_of_the_mean_size": 0.7, "mean_absolute_difference_in_changes_between_members_as_percent_of_their_mean_size": 2.8}, "RPBE against r²SCAN": {"on_each_member's_sign": {"agree": 5, "disagree": 0}, "on_each_pair's_order": {"agree": 10, "disagree": 0}, "mean_difference": -0.558, "mean_absolute_difference_as_percent_of_the_mean_size": 9.2, "mean_absolute_difference_in_changes_between_members_as_percent_of_their_mean_size": 12.0}, "HSE06 against r²SCAN": {"on_each_member's_sign": {"agree": 5, "disagree": 0}, "on_each_pair's_order": {"agree": 10, "disagree": 0}, "mean_difference": 0.104, "mean_absolute_difference_as_percent_of_the_mean_size": 1.8, "mean_absolute_difference_in_changes_between_members_as_percent_of_their_mean_size": 3.9}}}]}